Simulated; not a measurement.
{"formula": "YReB4", "space_group": "Pbam", "property": "plasma frequency and Fermi velocity", "method": {"name": "r²SCAN", "program": "The DFT code and BoltzTraP2 26.3.1", "known_error": "In our tests on 28 metals, its plasma frequencies missed the measured ones by 13% in the median and were mostly too high, most of all in the magnets Fe and FeSn, at 1.7 and 2.6 times the measured."}, "notes": ["BoltzTraP2 interpolated the bands from 161 irreducible k-points. The sums over the Fermi surface are at 300 K, without spin–orbit coupling. The plasma frequency is Drude's, unscreened. All electrons are taken to have one mean free path λ, which isn't calculated. Correlations that make electrons heavier are left out."], "values": {"plasma_frequency_eV": 2.4, "rms_fermi_velocity_1e5_m_per_s": 2.97, "resistivity_times_mean_free_path_1e-16_ohm_m2": 27.9, "lowest_plasma_frequency_eV": 1.8, "highest_plasma_frequency_eV": 2.8, "resistivity_times_mean_free_path_along_best_axis_1e-16_ohm_m2": 21.0, "resistivity_times_mean_free_path_along_worst_axis_1e-16_ohm_m2": 45.8}, "structure": {"cell": {"a": 5.966, "b": 11.538, "c": 3.609}, "sites": [["Y", "4g", 0.126, 0.1503, 0], ["Re", "4g", 0.1323, 0.4132, 0], ["B", "4h", 0.023, 0.6918, 0.5], ["B", "4h", 0.1137, 0.5472, 0.5], ["B", "4h", 0.1373, 0.9687, 0.5], ["B", "4h", 0.2134, 0.8156, 0.5]], "relaxed_in": "r²SCAN", "starting_structure": "a calculated one from the Materials Project"}, "ground_state": {"method": "r²SCAN", "program": "dft", "energy_above_hull_meV_per_atom": 0, "magnetic_order": "none"}, "notes_on_the_results": {"notes": ["The plasma frequency is 2.80 eV along a, 2.48 along c and 1.80 along b, with a root mean square of 2.40. On their own k-mesh, these sums have 0.26 states per eV and atom at the Fermi level.", "The resistivity times λ is 21.0 × 10⁻¹⁶ Ω m² along a, 26.2 along c and 45.8 along b, with a harmonic mean of 27.9."]}, "run_times": {"this_property": ["r²SCAN single point with band energies, 3 runs (24 atoms, 210 k-points): from 15 s (bands at 64 k-points) to 23 s (bands at 320 k-points) on 16 vCPUs (AMD EPYC), summing to 53 s.", "BoltzTraP2, band interpolation and Boltzmann transport, 2 runs (24 atoms, 6 bands): 3 s (64 irreducible k-points) and 3 s (161 irreducible k-points) on 4 vCPUs (AMD EPYC).", "Together these used 15 vCPU-minutes."]}}